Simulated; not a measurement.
{"formula": "Sc4Pd7Ga6", "space_group": "Im-3m", "property": "plasma frequency and Fermi velocity", "method": {"name": "r²SCAN", "program": "The DFT code and BoltzTraP2 26.3.1", "known_error": "In our tests on 28 metals, its plasma frequencies missed the measured ones by 13% in the median and were mostly too high, most of all in the magnets Fe and FeSn, at 1.7 and 2.6 times the measured."}, "notes": ["BoltzTraP2 interpolated the bands from 84 irreducible k-points. The sums over the Fermi surface are at 300 K, without spin–orbit coupling. The plasma frequency is Drude's, unscreened. All electrons are taken to have one mean free path λ, which isn't calculated. Correlations that make electrons heavier are left out."], "structure": {"cell": {"a": 8.245}, "sites": [["Sc", "8c", 0.25, 0.25, 0.25], ["Pd", "2a", 0, 0, 0], ["Pd", "12d", 0.25, 0, 0.5], ["Ga", "12e", 0.313, 0, 0]], "relaxed_in": "r²SCAN", "starting_structure": "a calculated one from the Alexandria database"}, "values": {"plasma_frequency_eV": 3.08, "rms_fermi_velocity_1e5_m_per_s": 3.73, "resistivity_times_mean_free_path_1e-16_ohm_m2": 21.4}, "ground_state": {"method": "r²SCAN", "program": "dft", "energy_above_hull_meV_per_atom": 0, "magnetic_order": "none"}, "notes_on_the_results": {"notes": ["On their own k-mesh, these sums have 0.43 states per eV and atom at the Fermi level."]}, "run_times": {"this_property": ["r²SCAN single point with band energies (17 atoms, 6×6×6 k-mesh, bands at 20 k-points): 22 s on 4 vCPUs (Intel Xeon).", "r²SCAN single point with band energies, 4 runs (17 atoms, 6×6×6 k-mesh): from 10 s (bands at 35 k-points) to 44 s (bands at 320 k-points) on 16 vCPUs (AMD EPYC), summing to 1.7 min.", "BoltzTraP2, band interpolation and Boltzmann transport, 3 runs (17 atoms, 7 bands): from 4 s (35 irreducible k-points) to 5 s (84 irreducible k-points) on 4 vCPUs (AMD EPYC), summing to 14 s.", "Together these used 30 vCPU-minutes."]}}